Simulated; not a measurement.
{"material": "amorphous Ge₂₄Se₆₅S₁₁", "family": "selector and phase-change alloys", "design": {"base": "Se", "second": "Ge", "second_percent": 24, "third": "S", "third_percent": 11, "fourth": null, "fourth_percent": 0}, "nominal_atomic_percent": {"Ge": 24.0, "S": 11.0, "Se": 65.0}, "method": "One cell of this glass, which learned potentials quenched from the melt and DFT then relaxed. One cell's values scatter about the glass's. The melts were cooled under a load, which was chosen to bring six trial glasses near their measured densities. So fast a quench leaves more disorder than a real glass has, and the composition may really crystallise or unmix. VASP then calculated the cells in r²SCAN+rVV10 at one k-point, without spin. A cell counts as relaxed if no force is over 0.15 eV/Å. A learned potential proposes how the ions follow a strain or a field, and directions in which it slides are pinned. That can leave one cell's modulus a fifth too high. The moduli are Voigt's averages, an upper bound. Neighbours are counted within 0.4 Å of the sum of their covalent radii but not across four-membered rings, and their means are over the atoms. The mean bond length averages each kind of bond's median. The formation energy is from the elements' crystals and molecules, whose runs had their own cutoff and k-meshes, with no correction. The electrons' responses are plain r²SCAN's. The spectrum is of independent electrons on a finer mesh, with the empty bands raised by HSE06's shift. Tauc's line is fitted where α is 100,000 to 400,000 per cm. The index is at 1550 nm, from that spectrum alone. The index leaves out the defects' absorption, below the Tauc gap or under 0.25 eV in r²SCAN. A nearly gapless cell's index can be a fifth from the others'.", "check_against_measurements": {"summary": "Against measurements on chalcogenide films and glasses, this method's mean error, and its root-mean-square error in a change, were: density 3% low and 4% (32 cases, and 1 with no value); Young's modulus 14% low and 20% (32 cases); index 7% high and 11% (18 cases); dielectric constant κ 4% high and 24% (8 cases, and 2 with no value); Tauc gap 22% low and 29% (27 cases). Over amorphous materials of all sorts, they were 1% high and 2% for 50 bond lengths, and 1% high and 13% for 53 coordination numbers. Between like materials the Tauc gap did no better than predicting no change. There were too few cases to judge dielectric constant κ. No formation energy or thermal conductivity was compared.", "properties": {"density": {"bar": "met", "least_change_taken_as_resolved": "10%"}, "Young's modulus": {"bar": "missed, with an error in a change of 20%, against a bar of 13% and 44% for predicting no change", "least_change_taken_as_resolved": "22%"}, "refractive index": {"bar": "missed, with an error in a change of 11%, against a bar of 3.5% and 22% for predicting no change", "least_change_taken_as_resolved": "13%"}, "mean bond length": {"bar": "missed, with an error in a change of 2.7% among films, against a bar of 2% and 22% for predicting no change", "least_change_taken_as_resolved": "4%"}, "mean coordination number": {"bar": "missed, with an error in a change of 13% (15% among films), against a bar of 10% and 69% for predicting no change", "least_change_taken_as_resolved": "17%"}}, "failed": {"Tauc gap, between like materials": "an error in a change of 29%, against a bar of 9% and 24% for predicting no change"}}, "atoms_in_the_cell": {"Ge": 24, "S": 11, "Se": 65}, "density_g_per_cm3": 3.939, "youngs_modulus_gpa": 13.628, "mean_coordination": 2.48, "mean_bond_length_angstrom": 2.349, "formation_energy_ev_per_atom": -0.152, "static_dielectric_constant": 6.886, "refractive_index": 2.346, "tauc_gap_ev": 1.819, "bulk_modulus_gpa": 10.121, "shear_modulus_gpa": 5.342, "electronic_dielectric_constant": 5.503, "hse06_gap_between_levels_at_gamma_ev": 2.041, "failures": [], "structure_from_the_learned_potential": {"cubic_cell_side_angstrom": 14.561, "positions_angstrom": {"Ge": [[4.345, 4.781, 5.181], [14.25, 3.711, 9.841], [13.734, 9.592, 4.464], [0.35, 11.695, 2.599], [8.251, 8.452, 3.964], [2.383, 14.267, 1.966], [3.846, 1.957, 4.204], [0.333, 7.743, 13.453], [11.496, 1.374, 0.676], [13.71, 3.686, 2.156], [9.007, 13.741, 13.957], [5.788, 7.058, 3.121], [4.065, 0.167, 11.138], [4.355, 13.094, 8.456], [12.403, 1.326, 9.661], [8.586, 11.054, 6.724], [10.344, 8.543, 12.673], [10.06, 13.941, 5.489], [11.16, 11.788, 11.921], [8.158, 7.67, 0.461], [3.188, 8.827, 12.105], [11.653, 2.042, 4.379], [2.146, 5.354, 11.782], [13.543, 6.669, 2.056]], "S": [[8.219, 8.898, 13.161], [0.105, 5.618, 12.739], [6.423, 8.803, 8.181], [0.656, 13.785, 3.286], [10.941, 6.483, 13.32], [5.315, 9.418, 12.335], [13.226, 2.464, 11.417], [13.596, 8.35, 0.609], [3.771, 6.255, 3.594], [12.127, 14.515, 4.974], [9.304, 8.827, 2.012]], "Se": [[13.251, 10.179, 6.722], [4.361, 13.23, 2.813], [9.675, 9.162, 5.712], [11.852, 5.059, 1.71], [10.793, 8.466, 10.357], [3.037, 7.13, 10.472], [5.935, 6.907, 0.758], [9.14, 12.602, 3.772], [6.092, 0.105, 8.004], [5.608, 1.512, 9.849], [5.452, 12.494, 14.309], [8.407, 1.485, 13.873], [10.159, 3.782, 10.195], [7.472, 12.791, 0.94], [4.315, 9.519, 8.173], [13.135, 13.619, 9.731], [1.768, 0.094, 10.5], [1.419, 9.954, 3.833], [10.254, 2.933, 6.065], [4.719, 12.472, 10.718], [12.653, 11.159, 3.042], [8.894, 5.006, 8.711], [0.609, 9.345, 7.789], [2.585, 3.285, 5.708], [6.821, 5.249, 9.863], [2.195, 14.133, 8.251], [11.483, 10.665, 9.834], [14.426, 9.147, 11.583], [13.381, 6.198, 7.409], [12.79, 7.446, 4.162], [11.518, 10.32, 13.722], [5.251, 10.151, 14.422], [7.612, 10.523, 8.833], [10.045, 1.476, 9.623], [8.619, 1.285, 5.723], [11.138, 13.565, 0.505], [4.41, 11.391, 6.784], [12.911, 13.383, 12.066], [1.718, 10.607, 11.552], [13.655, 2.398, 7.956], [2.532, 8.0, 14.234], [6.034, 9.298, 3.86], [5.251, 4.258, 8.51], [1.205, 11.415, 0.393], [13.425, 5.953, 9.725], [2.84, 2.021, 2.037], [13.759, 3.058, 4.429], [7.738, 6.124, 4.104], [2.039, 3.666, 10.15], [3.596, 4.723, 13.608], [13.82, 1.813, 0.698], [7.242, 12.232, 5.128], [0.883, 7.181, 6.936], [4.789, 6.107, 7.048], [5.108, 3.182, 12.757], [8.998, 12.752, 11.802], [1.718, 13.636, 14.335], [10.213, 2.182, 2.495], [0.908, 5.265, 1.994], [10.276, 12.568, 7.401], [4.026, 14.255, 4.924], [10.526, 2.292, 13.274], [5.878, 3.21, 4.272], [9.098, 5.644, 14.219], [4.338, 1.0, 13.34]]}}, "structure_relaxed_by_dft": {"cubic_cell_side_angstrom": 14.498, "positions_angstrom": {"Ge": [[4.287, 4.936, 5.075], [14.188, 3.586, 9.735], [13.638, 9.53, 4.439], [0.337, 11.648, 2.609], [8.228, 8.61, 3.938], [2.4, 14.184, 1.945], [3.823, 2.09, 4.06], [0.32, 7.642, 13.323], [11.442, 1.26, 0.764], [13.702, 3.583, 2.101], [8.994, 13.562, 13.906], [5.715, 7.26, 3.13], [4.154, 0.137, 11.104], [4.31, 13.026, 8.407], [12.43, 1.165, 9.545], [8.522, 11.104, 6.806], [10.288, 8.485, 12.605], [9.828, 14.226, 5.801], [11.145, 11.695, 11.848], [8.109, 7.679, 0.463], [3.149, 8.766, 11.89], [11.636, 2.144, 4.475], [2.12, 5.291, 11.631], [13.513, 6.581, 2.005]], "S": [[8.171, 8.916, 13.094], [0.07, 5.517, 12.613], [6.419, 8.751, 8.073], [0.686, 13.733, 3.303], [10.862, 6.426, 13.281], [5.292, 9.309, 12.145], [13.203, 2.311, 11.312], [13.567, 8.276, 0.579], [3.667, 6.551, 3.631], [11.954, 0.096, 5.298], [9.306, 8.846, 1.975]], "Se": [[13.246, 9.954, 6.753], [4.415, 13.253, 2.825], [9.726, 9.406, 5.591], [11.823, 4.95, 1.689], [10.809, 8.376, 10.308], [2.909, 7.079, 10.264], [5.887, 6.91, 0.786], [8.72, 13.125, 4.007], [6.175, 14.45, 7.961], [5.634, 1.463, 9.745], [5.49, 12.418, 14.224], [8.294, 1.35, 13.926], [9.861, 3.376, 10.447], [7.538, 12.426, 0.892], [4.335, 9.453, 8.284], [13.21, 13.403, 9.661], [1.844, 0.07, 10.538], [1.394, 9.885, 3.822], [10.348, 3.343, 6.074], [4.717, 12.346, 10.656], [12.559, 11.166, 3.087], [8.984, 4.916, 8.936], [0.709, 9.041, 7.644], [2.564, 3.392, 5.596], [6.806, 5.225, 9.791], [2.316, 14.377, 8.243], [11.484, 10.587, 9.758], [14.335, 9.034, 11.442], [13.212, 5.951, 7.261], [12.713, 7.381, 4.089], [11.501, 10.237, 13.651], [5.082, 10.118, 14.209], [7.674, 10.365, 8.891], [10.053, 1.225, 9.502], [8.586, 1.79, 6.007], [11.111, 13.392, 0.54], [4.114, 11.256, 6.809], [12.921, 13.264, 11.995], [1.644, 10.554, 11.455], [13.701, 2.251, 7.84], [2.56, 7.835, 14.018], [6.033, 9.531, 3.77], [5.233, 4.258, 8.391], [1.249, 11.296, 0.438], [13.178, 5.741, 9.582], [2.806, 2.026, 1.903], [13.818, 2.988, 4.379], [7.621, 6.31, 4.196], [2.043, 3.631, 9.968], [3.671, 4.744, 13.399], [13.769, 1.684, 0.672], [7.006, 12.31, 5.407], [0.827, 6.837, 6.815], [4.731, 6.157, 7.006], [5.164, 3.151, 12.589], [8.986, 12.672, 11.709], [1.81, 13.484, 14.246], [10.175, 2.074, 2.597], [0.949, 5.177, 1.916], [10.104, 12.684, 7.591], [4.093, 14.37, 4.88], [10.393, 2.239, 13.368], [5.801, 3.431, 4.016], [9.01, 5.622, 14.211], [4.433, 0.988, 13.311]]}}, "run_times": ["melt and quench on a learned NEP in LAMMPS, and an anneal on PET-MAD-S 1.6, 6 runs (100 atoms): 773 to 1,845 s each on 4 vCPUs (AMD EPYC, Intel Xeon).", "r²SCAN+rVV10 relaxation in VASP, 6 runs (100 atoms): 464 to 2,314 s each on 16 vCPUs (AMD EPYC).", "r²SCAN response to a field in VASP, 4 runs (100 atoms): 1,613 to 2,755 s each on 16 vCPUs (AMD EPYC).", "r²SCAN+rVV10 force constants in VASP, 4 runs (100 atoms): 794 to 1,029 s each on 16 vCPUs (AMD EPYC).", "r²SCAN+rVV10 elastic constants in VASP, 6 runs (100 atoms): 873 to 2,203 s each on 16 vCPUs (AMD EPYC, Intel Xeon).", "HSE06 levels in VASP, 4 runs (100 atoms): 265 to 1,683 s each on 16 vCPUs (AMD EPYC).", "r²SCAN optical spectrum in VASP, 4 runs (100 atoms): 513 to 1,118 s each on 16 vCPUs (AMD EPYC)."]}